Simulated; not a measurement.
{"formula": "PtZnIn", "space_group": "P-62m", "property": "Bader charges", "method": {"name": "r²SCAN, with Bader's analysis of the density", "program": "our DFT code", "known_error": "In our tests on over 100 crystals, our DFT code's and VASP's mean charges of an element differed by 0.01 e in the median, and by about 0.3 e at most, in perchlorates, where our DFT code's match a calculation with all the electrons."}, "notes": ["Sites are numbered by element in the order of the structure's list, and are given only where an element's atoms differ by 0.05 e or more.", "A Bader charge is not an oxidation state: in a salt it's usually smaller, and in an alloy it also counts how the atoms share the space.", "Our own script averages the atoms' charges, and gives any maximum of the density on a bond between two like atoms of a non-metal or metalloid to those atoms.", "Electrons between the atoms, as in an electride, count as an atom's unless the density has a maximum there.", "The values leave out spin–orbit coupling."], "structure": {"cell": {"a": 6.932, "c": 3.796}, "sites": [["Pt", "1a", 0, 0, 0], ["Pt", "2d", "1/3", "2/3", 0.5], ["Zn", "3g", 0.255, 0, 0.5], ["In", "3f", 0.5999, 0, 0]], "relaxed_in": "r²SCAN", "starting_structure": "a calculated one from the Alexandria database"}, "values": {"mean_charges_e": {"Pt": -1.24, "Zn": 0.46, "In": 0.78}, "charges_of_unlike_sites_e": {"Pt1": -1.3, "Pt2": -1.21}, "mean_basin_volumes_Å3": {"Pt": 22.7, "Zn": 12.8, "In": 17.1}}, "ground_state": {"method": "r²SCAN", "program": "our DFT code", "energy_above_hull_meV_per_atom": 80, "magnetic_order": "none"}, "run_times": {"this_property": ["Our DFT code, r²SCAN single point with Bader charges (9 atoms, 637 k-points): 29 s on 4 vCPUs (Intel Xeon)."]}}